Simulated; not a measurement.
{"title": "Selective deposition: binding and first reactions of HfCpCl₃ [trichloro(cyclopentadienyl)hafnium] on bare Co(0001)", "notation": "A star marks what is bound to the surface. Cp is cyclopentadienyl.", "series": [{"series": "Selective deposition: HfCpCl₃ [trichloro(cyclopentadienyl)hafnium] on each surface", "what_changes": "the surface"}, {"series": "Selective deposition: each precursor on bare Co(0001)", "what_changes": "the precursor"}], "method": {"slab": "The slab was cut from the bulk crystal, with 4 atomic layers. The lowest 2 are held at the bulk's places. For this record DFT relaxed all but the 32 held atoms of the slab's 64 (Co₆₄), in a periodic cell of 9.85 by 9.85 Å at 120° (0.84 nm²) that is 25 Å high.", "dft": "Plane-wave PAW DFT in our DFT code, with a cutoff of 510 eV (around which the plane waves fade out), a 3×3 mesh of k-points shifted from Γ by 0.5 and 0.5 of a step, Gaussian smearing of 0.2 eV and a dipole correction. Each gas is one molecule in a box, at the same cutoff. Structures were converged on r²SCAN+rVV10's own forces, to 0.03 eV/Å unless a doubt says otherwise, by our optimiser, in which a learned potential only chooses the next point. Each energy is then a single point with a search for lower electronic states, magnetic ones included. That search keeps the slab's magnetic order.", "search_for_poses": "Poses of the whole molecule were proposed by the learned potential PET-MAD-S 1.6.0, the learned potential PET-OMat-S 1.0.0 and another learned potential, from 320 starts and by brief heating. DFT relaxed 7 of the lowest. The bound state is the lowest that stayed whole, of those and of the reactions' own starts, and a lower one may exist.", "search_for_reactions": "The sorts of reaction were chosen by rule, from the molecule's groups and the face's sites. Each was searched with the potential PET-OMat (PET-OMat-S 1.0, learned from PBE with spin), with D3(BJ) added, from many docked starts at a few sites of each kind and from the lowest poses, by climbing from half-made bonds and by driving them. DFT followed the likeliest paths of the likeliest sorts, going by their tops and by how firmly their products are held. A product is its own path's, where one was joined, and a lower one may lie at another site. A saddle has a negative curvature in DFT, and was followed down on both sides. No barrier was searched for between the gas, the bound state and a path's own start. A lower path, or another reaction altogether, may exist.", "warnings": "The optimiser's points go through the program's interface for dynamics, which can warn of a trajectory's energy whenever the search jumps to an unrelated structure. A real change of electronic state at a given structure shows against its single point, and is then listed as a doubt.", "states": "All of these are r²SCAN+rVV10's, unless a key names another method. An atom's number is its place in the cell, and a bonded neighbour is any atom within about 1.3 times the sum of the covalent radii, which at a saddle can be a mere contact. Energies count from the surface before the step, with any arriving gas far away. An imaginary wavenumber is from DFT's curvature along a direction that the optimiser's model gave, so its size is a lower limit. Atoms' moments are Hirshfeld's. Where a molecule has no bound empty level, its LUMO is a state of its box. A d band's centre is taken from 10 eV below the Fermi level to 5 eV above. The dipole is the whole cell's, and is positive where its positive end is on top. Lists of vibrations hold the other atoms still, and so can give a smaller imaginary one. Positions are those of the molecule and the atoms that hold it, with the vacuum along +z."}, "known_errors": ["This method's transition states missed our check against measurements: r²SCAN+rVV10 put 18 of 19, mostly of small molecules on silicon and metals, lower against the gas than experiments do, and was off by 0.38 eV on average (76% of their mean size, or 3.7 decades in a rate at 250 °C), and rev-vdW-DF2 by 0.30 eV (59%). A second check judged r²SCAN+rVV10's mean errors by pass marks that we fixed beforehand. Its measurements are mostly of small molecules, and its desorptions mostly of weakly bound ones, near 200 K. The 55 free-energy barriers to desorption from metals were 22% off, mostly too high, which passes, but is no better than guessing one value for all (rev-vdW-DF2 was 30% off, mostly too low, and misses). Without Au and Ag r²SCAN+rVV10's error is 32%, which would miss. The 31 on bare oxides and graphite were 18% off, which passes (rev-vdW-DF2 was 29% off, and misses). The 20 prefactors of desorption were 1.5 decades off, mostly too high, which only just passes, but is no better than guessing one value for all. The 16 free-energy barriers to a first reaction on metals were 26% off, mostly too low, which misses (rev-vdW-DF2 was 26% off, mostly too low, and misses). The 14 free-energy barriers to a layer's decomposition on metals were 51% off, mostly too high, which misses, and is no better than guessing one value for all (rev-vdW-DF2 was 50% off, and misses). The worst was four times too high, in a perfect layer that left its fragments no free site, and 3 more layers gave no value. The 10 chances that a precursor reacts at a collision were 4.2 decades off, too high in 8, which misses, and is no better than guessing one value for all (rev-vdW-DF2 was 4.0 decades off, too high in 8, and misses). About half of those references are our estimates from the dose that saturates a face, whereas the calculation is for its best site. The 12 chances that H₂ or CH₄ reacts at a collision with a metal were 1.6 decades off, too high in 12, which passes (rev-vdW-DF2 was 1.0 decades off, too high in 10, and passes). The 43 full layers' densities were 27% off, which misses. On metals the outcome was right for 42 of 43 molecules that react on heating, and 18 of 27 that leave whole, which misses. Another 5 of its slowest cases hadn't ended. No rate was checked for a precursor of Mo, Ru or Hf, on a native oxide, or for any precursor on a layer.", "In r²SCAN+rVV10, 39 bound states moved by 0.02 eV on average (1% of the binding), and by 0.2 eV at most. The tops of 34 fastest reactions moved by 0.11 eV (11% of the barrier): four were lower by 0.1 to 0.5 eV, and three were higher, the worst by 0.8 and 1.2 eV. Once a slower reaction's top fell by 0.5 eV, which made it the fastest. Both searches share their potentials and their rules for sites, so they can miss the same path.", "Four cases with cobalt's spin, three of them on its oxide, were repeated in VASP as r²SCAN+rVV10 single points. Of their 14 energies, 12 agree within 0.03 eV (by 1% of their mean size, on average). The other two are 0.4 and 1.1 eV higher in VASP (32% and 24%), which kept another spin in the first, and probably another electronic state in the second. Two repeats on the metal didn't finish.", "Outside the rates, energies are electronic ones, extrapolated to no smearing, with no zero-point, thermal or entropy terms and no spin–orbit coupling. They hold for this slab and coverage, and the slab's size wasn't varied for this case.", "The face is one ideal slab, without steps, defects or impurities other than any that its description names, and it carries one such molecule in each cell.", "These are calculated steps on ideal slabs, and no forecast of whether or where a film grows, even where the methods agree. A rule that we built on such steps called 22 of 50 published cases of selective deposition rightly (44%), where always saying “no selectivity” gets 25."], "binding": {"value": {"quantity": "adsorption energy, which is negative where it binds. With its sign turned it's the barrier to desorption, if none lies in the way of adsorption", "eV": {"r²SCAN+rVV10": -2.18, "optB88-vdW": -1.71, "rev-vdW-DF2": -1.74, "RPBE": 0.43}}, "relaxed_poses_above_the_lowest_in_r²SCAN+rVV10_eV": "0.00 (it reacted), 0.01 (it reacted), 0.08 (it reacted), 0.12, 0.12, 0.13, 0.24. These are the relaxations' own energies, before any search for a lower magnetic state.", "held_by": "4 bonds between its Hf and the face's Co and 7 bonds between its Cl and the face's Co", "shortest_distances_Å": {"its Hf to the face's Co": 2.62, "its Cl to the face's Co": 2.41}, "its_most_stretched_bond": "Hf–Cl, by 13%", "states": {"the surface alone": {"bonded_neighbours_Å": {"Co49": "9 Co at 2.39 to 2.46", "Co53": "9 Co at 2.39 to 2.46"}, "bader_charges_e": {"Co49": -0.02, "Co53": -0.02}, "moments_muB": {"cell": 114.57, "Co49": 1.8, "Co53": 1.8}, "work_function_eV": 5.11, "d_band_centres_from_the_fermi_level_eV": {"Co49": -1.72, "Co53": -1.72}, "cell's_moment_by_method_muB": {"r²SCAN+rVV10": 114.6, "rev-vdW-DF2": 106.6, "optB88-vdW": 106.2, "RPBE": 107.5}, "dipole_e_Å": 0.02}, "the free molecule": {"bonded_neighbours_Å": {"Hf65": "Cl78 2.33, Cl76 2.33, Cl77 2.33, C66 2.47, C69 2.48, C68 2.48, C67 2.48, C70 2.48"}, "bader_charges_e": {"Hf65": 2.33}, "homo_lumo_gap_eV": {"r²SCAN+rVV10": 4.69}}, "the bound molecule": {"bonded_neighbours_Å": {"Co49": "9 Co at 2.41 to 2.53, Cl76 2.48, Hf65 2.62", "Co53": "9 Co at 2.41 to 2.53, Cl78 2.47, Hf65 2.62", "Hf65": "Cl77 2.45, Cl76 2.64, Cl78 2.64, C70 2.48, C66 2.48, C69 2.49, C67 2.49, C68 2.52, Co49 2.62, Co53 2.62, Co54 3.05, Co52 3.19"}, "bader_charges_e": {"Co49": -0.14, "Co53": -0.14, "Hf65": 2.02, "sum over the atoms from the gas": -0.37}, "moments_muB": {"cell": 114.52, "Co49": 1.59, "Co53": 1.59, "Hf65": -0.27}, "work_function_eV": 3.91, "dipole_e_Å": 0.58}}, "vibrations": {"method": "r²SCAN+rVV10, harmonic, with imaginary wavenumbers written as negative", "moving_atoms": "C5H5Cl3Hf", "zero_point_energy_less_the_reactants_eV": 0.0, "wavenumbers_per_cm": [3231, 3223, 3217, 3209, 3181, 1462, 1456, 1386, 1384, 1280, 1142, 1080, 1080, 1032, 1027, 923, 916, 858, 856, 835, 832, 814, 620, 619, 293, 283, 279, 274, 209, 204, 196, 184, 152, 145, 112, 104, 82, 74, 68, 49, 38, 25]}, "positions_Å": "Co49 1.22 0.69 12.03; Co50 -0.03 2.86 12.02; Co53 3.70 0.69 12.03; Co54 2.46 2.89 12.10; Co57 6.19 0.67 12.02; Co58 4.95 2.86 12.02; Co61 -1.27 0.67 12.02; Hf65 2.46 0.81 14.34; C66 1.76 0.22 16.64; C67 1.32 -0.84 15.81; C68 2.46 -1.51 15.31; C69 3.60 -0.85 15.80; C70 3.17 0.22 16.63; H71 1.12 0.93 17.15; H72 0.29 -1.10 15.59; H73 2.45 -2.37 14.65; H74 4.63 -1.11 15.58; H75 3.81 0.93 17.14; Cl76 -0.10 1.39 14.01; Cl77 2.46 3.24 14.67; Cl78 5.02 1.39 14.00"}, "reactions": [{"sort": "scission of its Hf–Cl bond", "equation": "HfCpCl₃ → Hf(C₅H₅)Cl₂* + Cl*", "reacting_bonds": {"where_the_path's_search_began": "with the molecule's Hf brought to a Co atom bonded to nine Co, and its Cl to a Co atom bonded to nine Co", "bonds_to_break": ["Hf65–Cl77"], "pairs_that_the_search_drew_together": ["Hf65–Co49", "Cl77–Co54"]}, "outcome": "One saddle was found on the path.", "values": [{"quantity": "barrier, from the bound molecule to the highest saddle", "eV": {"r²SCAN+rVV10": 0.16, "optB88-vdW": 0.0, "rev-vdW-DF2": 0.03, "RPBE": 0.01}, "agreement": "The slab's 3 methods with dispersion span 0.16 eV, or 100% of r²SCAN+rVV10's value."}, {"quantity": "energy of the highest saddle, from the reactants apart", "eV": {"r²SCAN+rVV10": -2.02, "optB88-vdW": -1.71, "rev-vdW-DF2": -1.71, "RPBE": 0.44}}, {"quantity": "reaction energy with all the products on the surface, from the reactants apart", "eV": {"r²SCAN+rVV10": -2.34, "optB88-vdW": -1.96, "rev-vdW-DF2": -1.93, "RPBE": 0.11}}], "notes": ["In the potential, 4 of the 40 paths that were found reached the product with no saddle."], "states": [{"state": "the path's start", "is": "a minimum", "energy_eV": -2.16, "lengths_Å": {"Hf65–Cl77": 2.65, "Hf65–Co49": 2.63, "Cl77–Co54": 2.41}, "bonded_neighbours_Å": {"Co49": "9 Co at 2.41 to 2.53, Cl77 2.47, Hf65 2.63", "Co54": "9 Co at 2.40 to 2.52, Cl77 2.41", "Hf65": "Cl78 2.45, Cl76 2.64, Cl77 2.65, C68 2.47, C67 2.48, C69 2.49, C66 2.50, C70 2.52, Co64 2.62, Co49 2.63, Co52 3.06, Co61 3.20", "Cl77": "Co54 2.41, Co49 2.47, Co53 2.47, Hf65 2.65"}, "bader_charges_e": {"Co49": -0.14, "Co54": 0.08, "Hf65": 2.02, "Cl77": -0.63, "sum over the atoms from the gas": -0.37}, "moments_muB": {"cell": 114.57, "Co49": 1.59, "Co54": 1.78, "Hf65": -0.26, "Cl77": 0.06}, "work_function_eV": 3.91, "dipole_e_Å": 0.58, "other_bonds_since_the_reactants": "Co49–Cl77, Co52–Hf65, Co52–Cl78, Co53–Cl77, Co59–Cl76, Co61–Hf65, Co63–Cl76, Co64–Hf65 and 1 more formed"}, {"state": "the saddle", "is": "a saddle", "energy_eV": -2.02, "lengths_Å": {"Hf65–Cl77": 2.97, "Hf65–Co49": 2.78, "Cl77–Co54": 2.4}, "imaginary_wavenumber_per_cm": 47, "bonded_neighbours_Å": {"Co49": "Cl77 2.38, 9 Co at 2.43 to 2.52, Hf65 2.78", "Co54": "Cl77 2.40, 9 Co at 2.41 to 2.52", "Hf65": "Cl78 2.44, Cl76 2.59, Cl77 2.97, C68 2.47, C67 2.48, C69 2.49, C66 2.51, C70 2.52, Co64 2.52, Co49 2.78, Co52 2.97, Co61 3.28", "Cl77": "Co49 2.38, Co54 2.40, Co53 2.42, Hf65 2.97"}, "bader_charges_e": {"Co49": -0.05, "Co54": 0.1, "Hf65": 2.01, "Cl77": -0.62, "sum over the atoms from the gas": -0.36}, "moments_muB": {"cell": 114.42, "Co49": 1.64, "Co54": 1.79, "Hf65": -0.29, "Cl77": 0.06}, "work_function_eV": 4.02, "dipole_e_Å": 0.53, "other_bonds_since_the_reactants": "Co52–Hf65, Co52–Cl78, Co53–Cl77, Co59–Cl76, Co61–Hf65, Co63–Cl76 and Co64–Hf65 formed"}, {"state": "the path's end", "is": "a minimum", "energy_eV": -2.34, "lengths_Å": {"Hf65–Cl77": 4.09, "Hf65–Co49": 3.49, "Cl77–Co54": 2.33}, "bonded_neighbours_Å": {"Co49": "Cl77 2.37, 9 Co at 2.40 to 2.55", "Co54": "Cl77 2.33, 9 Co at 2.40 to 2.54", "Hf65": "Cl78 2.43, Cl76 2.44, Co64 2.43, Co59 3.06, Co63 3.23, Co52 3.30, C68 2.49, C67 2.49, C69 2.50, C70 2.50, C66 2.51", "Cl77": "Co54 2.33, Co53 2.36, Co49 2.37"}, "bader_charges_e": {"Co49": 0.12, "Co54": 0.13, "Hf65": 2.03, "Cl77": -0.59, "sum over the atoms from the gas": -0.33}, "moments_muB": {"cell": 114.54, "Co49": 1.81, "Co54": 1.8, "Hf65": -0.25, "Cl77": 0.09}, "work_function_eV": 4.09, "dipole_e_Å": 0.5, "other_bonds_since_the_reactants": "Co49–Cl77, Co52–Hf65, Co52–Cl78, Co53–Cl77, Co59–Hf65, Co59–Cl76, Co63–Hf65 and Co64–Hf65 formed"}], "vibrations_at_its_top": {"method": "r²SCAN+rVV10, harmonic, with imaginary wavenumbers written as negative", "moving_atoms": "C5H5Cl3Hf", "zero_point_energy_less_the_reactants_eV": -0.0, "wavenumbers_per_cm": [3232, 3224, 3218, 3209, 3184, 1461, 1457, 1385, 1383, 1280, 1142, 1080, 1079, 1032, 1027, 921, 914, 858, 856, 833, 830, 815, 619, 617, 292, 281, 276, 272, 218, 205, 179, 169, 141, 133, 117, 95, 80, 71, 61, 38, 33, -41]}, "positions_Å": {"the saddle": "Co49 1.20 0.71 12.06; Co52 2.49 -1.46 12.09; Co53 3.72 0.72 12.04; Co54 2.44 2.89 12.04; Co59 3.68 4.98 12.09; Co63 1.21 -3.57 12.05; Hf65 0.58 -0.85 14.28; C66 -1.36 -0.98 15.87; C67 -0.18 -1.02 16.64; C68 0.48 0.22 16.51; C69 -0.30 1.04 15.65; C70 -1.44 0.30 15.26; H71 -2.07 -1.78 15.74; H72 0.18 -1.87 17.21; H73 1.43 0.50 16.95; H74 -0.07 2.05 15.34; H75 -2.24 0.65 14.62; Cl76 -0.02 -3.36 14.20; Cl77 2.44 1.45 13.96; Cl78 2.84 -1.71 14.59", "the path's end": "Co49 1.19 0.69 12.08; Co52 2.45 -1.47 12.12; Co53 3.73 0.70 12.07; Co54 2.43 2.88 12.03; Co59 3.72 4.98 12.14; Hf65 -0.02 -1.72 14.29; C66 -1.63 -1.58 16.20; C67 -0.35 -1.25 16.71; C68 0.05 -0.03 16.11; C69 -0.97 0.38 15.23; C70 -2.02 -0.58 15.28; H71 -2.20 -2.47 16.45; H72 0.23 -1.84 17.41; H73 0.99 0.47 16.28; H74 -0.98 1.29 14.64; H75 -2.94 -0.55 14.73; Cl76 -0.58 -4.09 14.48; Cl77 2.48 1.50 13.90; Cl78 2.38 -1.93 14.63"}}, {"sort": "scission of its Hf–C₅H₅ bond", "equation": "HfCpCl₃ → HfCl₃* + C₅H₅*", "outcome": "DFT joined no sound path from the reactants to the product. Nor did it find a saddle near the proposed top.", "doubts": ["Some of these results are doubtful; see the notes after them."], "values": [{"quantity": "barrier, from the bound molecule to the constrained top", "eV": {"r²SCAN+rVV10": 1.02, "optB88-vdW": 0.71, "rev-vdW-DF2": 0.79, "RPBE": 0.92}, "agreement": "The slab's 3 methods with dispersion span 0.31 eV, or 30% of r²SCAN+rVV10's value."}, {"quantity": "energy of the constrained top, from the reactants apart", "eV": {"r²SCAN+rVV10": -1.16, "optB88-vdW": -1.0, "rev-vdW-DF2": -0.94, "RPBE": 1.34}}, {"quantity": "reaction energy with all the products on the surface, from the reactants apart", "eV": {"r²SCAN+rVV10": -2.32, "optB88-vdW": -2.17, "rev-vdW-DF2": -2.19, "RPBE": 0.14}}], "states": [{"state": "the constrained top", "lengths_Å": {"Hf65–C66": 4.61, "Hf65–C67": 4.65, "Hf65–C68": 3.68, "Hf65–C69": 2.86, "Hf65–C70": 3.62, "Hf65–Co60": 2.36, "C67–Co64": 3.18}, "bonded_neighbours_Å": {"Co60": "9 Co at 2.33 to 2.53, Hf65 2.36", "Co64": "9 Co at 2.39 to 2.49, Hf65 3.13", "Hf65": "Co60 2.36, Co61 2.91, Co57 3.06, Co64 3.13, Cl76 2.37, Cl77 2.45, Cl78 2.46, C69 2.86", "C66": "H71 1.09, C70 1.40, C67 1.45, Co63 2.22", "C67": "H72 1.10, C68 1.42, C66 1.45, Co63 2.30, Co52 2.35", "C68": "H73 1.08, C69 1.42, C67 1.42", "C69": "H74 1.09, C70 1.42, C68 1.42, Hf65 2.86", "C70": "H75 1.08, C66 1.40, C69 1.42"}, "bader_charges_e": {"Co60": -0.5, "Co64": 0.01, "Hf65": 2.03, "C66": -0.15, "C67": -0.24, "C68": -0.08, "C69": -0.17, "C70": -0.03}, "moments_muB": {"cell": 114.48, "Co60": 1.29, "Co64": 1.83, "Hf65": -0.28, "C66": -0.01, "C67": 0.0, "C68": 0.03, "C69": 0.0, "C70": 0.05}, "work_function_eV": 4.62, "dipole_e_Å": 0.25}, {"state": "the surface after the step", "is": "a minimum", "energy_eV": -2.32, "lengths_Å": {"Hf65–C66": 4.6, "Hf65–C67": 4.64, "Hf65–C68": 5.03, "Hf65–C69": 4.38, "Hf65–C70": 4.99, "Hf65–Co64": 3.38, "C69–Co61": 2.01}, "bonded_neighbours_Å": {"Co61": "C69 2.01, 9 Co at 2.43 to 2.52", "Co64": "9 Co at 2.39 to 2.49", "Hf65": "Cl76 2.36, Cl77 2.36, Cl78 2.36, Co59 2.37, Co58 3.30", "C66": "H71 1.08, C70 1.44, C67 1.46, Co62 2.08", "C67": "H72 1.08, C68 1.45, C66 1.46, Co50 2.09", "C68": "H73 1.09, C67 1.45, C69 1.45, Co50 2.30", "C69": "H74 1.08, C68 1.45, C70 1.45, Co61 2.01", "C70": "H75 1.09, C66 1.44, C69 1.45, Co62 2.30"}, "bader_charges_e": {"Co61": 0.15, "Co64": 0.03, "Hf65": 2.08, "C66": -0.15, "C67": -0.15, "C68": -0.18, "C69": -0.15, "C70": -0.18, "sum over the atoms from the gas": -0.34}, "moments_muB": {"cell": 114.02, "Co61": 1.66, "Co64": 1.85, "Hf65": -0.22, "C66": -0.03, "C67": -0.03, "C68": 0.0, "C69": -0.03, "C70": 0.0}, "work_function_eV": 4.64, "cell's_moment_by_method_muB": {"r²SCAN+rVV10": 114.0, "rev-vdW-DF2": 104.5, "optB88-vdW": 104.0, "RPBE": 105.6}, "dipole_e_Å": 0.24, "other_bonds_since_the_reactants": "Co50–C67, Co50–C68, Co58–Hf65, Co59–Hf65, Co62–C66 and Co62–C70 formed"}], "notes_on_the_results": {"doubts": ["Its top is no saddle, but a structure on the way that stands in for one, so it's rough.", "In the surface after the step the molecule comes within 2.9 Å of its periodic image, so the values are those of a crowded layer."]}}], "other_sorts_that_were_searched": [{"sort": "scission of one of its C–H bonds", "equation": "HfCpCl₃ → C₅H₄Cl₃Hf* + H*, by C–H scission", "outcome": "The potential ranked it behind those above, so DFT didn't follow it."}], "rates": {"about": "Rates are by transition-state theory, from each named method's energies on r²SCAN+rVV10's structures, with a value for each temperature. The spread is the range of the methods' logarithms. rev-vdW-DF2 and optB88-vdW are close kin, so their agreement shows little. Gases are ideal, with their translation, rigid rotation, symmetry number and spin. Calculated vibrations are r²SCAN+rVV10's harmonic ones, of the whole molecule and of the surface's light atoms that it engages. A small imaginary one counts as real, and any under 50 cm⁻¹ is raised to that. Estimated vibrations come from a rule of ours, which turns a gas's rigid motions into soft vibrations and is fitted to calculated ones, so their prefactors are only typical ones. On 919 calculated states, most of them outside that fit, it misses the free energy's thermal part by 12% on average (about 13-fold in a rate at 280 °C), and by far more with bulky ligands, so it's shifted to match a like calculated state where there is one. Every site is taken to cover 0.2 nm², to match the calculated one, to ignore its neighbours and to trap each molecule that strikes it while it's empty. Desorption follows from that by detailed balance. “At once” marks a constant over kT/h, about 10¹³ s⁻¹, where this theory fails and no spread is given. A reaction's rate is how fast an unreacted site is converted for good, if that were its only reaction. A product can fall back until its by-product leaves, or until a further step uses it up, which is assumed to take a second. Only the time that a site spends unreacted is counted, so a rate can exceed that step's. The rate includes the wait for a molecule, so it can't exceed the collisions, and methods that all reach that limit may still differ on the barrier. Tunnelling, other conformers and a weakly bound molecule's free gliding are left out, so the spread isn't the whole error. These are single steps on an ideal face, and not rates of growth.", "celsius": [150, 250, 350, 450], "gas_pressure_Pa": 10, "log10_collisions_with_a_site_per_second": [4.1, 4.1, 4.1, 4.0], "the_whole_molecule": {"vibrations": "calculated", "entropy_of_adsorption_J_per_mol_K_at_250_C_and_1_bar": -199, "desorption": {"log10_prefactor_per_second_at_250_C": 18.2, "arrhenius_activation_energy_eV_at_250_C": {"r²SCAN+rVV10": 2.08, "rev-vdW-DF2": 1.64, "optB88-vdW": 1.61}, "log10_rate_constant_per_second": {"r²SCAN+rVV10": [-6.6, -1.8, 1.4, 3.7], "rev-vdW-DF2": [-1.3, 2.5, 5.0, 6.8], "optB88-vdW": [-1.0, 2.7, 5.2, 6.9], "spread": [5.6, 4.5, 3.8, 3.2]}}, "log10_share_of_sites_taken_if_it_did_not_react": {"r²SCAN+rVV10": [0.0, 0.0, 0.0, -0.2], "rev-vdW-DF2": [0.0, 0.0, -1.0, -2.8], "optB88-vdW": [0.0, 0.0, -1.2, -2.9], "spread": [0.0, 0.0, 1.2, 2.7]}}, "reactions": [{"equation": "HfCpCl₃ → Hf(C₅H₅)Cl₂* + Cl*", "note": "By r²SCAN+rVV10 at 150 °C its product mostly falls back, so its rate rests on the assumed further step, and would be higher if that is quicker, as when its parts move apart on the metal or one of them desorbs.", "vibrations": "calculated", "over_its_transition_state_from_the_bound_molecule": {"log10_prefactor_per_second_at_250_C": 12.4, "arrhenius_activation_energy_eV_at_250_C": {"r²SCAN+rVV10": 0.16, "rev-vdW-DF2": 0.02, "optB88-vdW": 0.0}, "log10_rate_constant_per_second": {"r²SCAN+rVV10": [10.5, 10.9, 11.1, 11.3], "rev-vdW-DF2": [12.1, 12.2, 12.2, 12.2], "optB88-vdW": [12.4, 12.4, 12.4, 12.4], "spread": [1.9, 1.5, 1.3, 1.1]}}, "log10_reverse_rate_constant_per_second": {"r²SCAN+rVV10": [8.4, 9.1, 9.6, 10.0], "rev-vdW-DF2": [9.6, 10.1, 10.4, 10.7], "optB88-vdW": [9.3, 9.8, 10.2, 10.5], "spread": [1.2, 1.0, 0.8, 0.7]}, "log10_rate_of_first_reaching_its_product_per_site_per_second": {"r²SCAN+rVV10": [4.1, 4.1, 4.1, 4.0], "rev-vdW-DF2": [4.1, 4.1, 4.1, 4.0], "optB88-vdW": [4.1, 4.1, 4.1, 4.0], "spread": [0.0, 0.0, 0.0, 0.0]}, "log10_rate_per_site_per_second_if_it_were_the_only_reaction": {"r²SCAN+rVV10": [2.1, 1.8, 1.5, 1.2], "rev-vdW-DF2": [2.6, 2.1, 0.8, -1.2], "optB88-vdW": [3.1, 2.5, 1.0, -1.0], "spread": [1.0, 0.7, 0.7, 2.4]}}, {"equation": "HfCpCl₃ → HfCl₃* + C₅H₅*", "note": "A constrained structure stands in for its transition state, so its rate is rough. By r²SCAN+rVV10 at 250 °C its product mostly falls back, so its rate rests on the assumed further step, and would be higher if that is quicker, as when its parts move apart on the metal or one of them desorbs.", "vibrations": "calculated and estimated", "over_its_transition_state_from_the_bound_molecule": {"log10_prefactor_per_second_at_250_C": 12.4, "log10_rate_constant_per_second": {"r²SCAN+rVV10": [0.3, 2.6, 4.2, 5.3], "rev-vdW-DF2": [3.0, 4.8, 6.0, 6.9], "optB88-vdW": [3.9, 5.6, 6.7, 7.5], "spread": [3.6, 3.0, 2.5, 2.2]}}, "log10_rate_per_site_per_second_if_it_were_the_only_reaction": {"r²SCAN+rVV10": [0.3, 1.6, 1.4, 1.0], "rev-vdW-DF2": [2.9, 3.9, 2.8, 0.6], "optB88-vdW": [3.7, 4.0, 2.7, 0.5], "spread": [3.4, 2.4, 1.4, 0.5]}}]}, "run_times": ["placing of the adsorbate's starts, by geometry alone: 3 s on 4 vCPUs (Intel Xeon).", "relaxations with a learned potential, and not DFT, 2 runs (78 atoms): 3 to 20 s each on one shared H100.", "anneals by molecular dynamics, and relaxations with a learned potential, and not DFT, 3 runs (78 atoms): 37 to 57 s each on one shared H100.", "search for poses with the learned potential PET-MAD-S 1.6.0 and D3 (78 atoms): 685 s on 16 vCPUs (AMD EPYC).", "search for poses with the learned potential PET-OMat-S 1.0.0 and D3 (78 atoms): 434 s on 16 vCPUs (AMD EPYC).", "r²SCAN+rVV10 relaxation in our DFT code, with the learned potential PET-OMat choosing the steps, 11 runs (64 to 78 atoms): 393 to 2,208 s each on 16 vCPUs (AMD EPYC, Intel Xeon).", "r²SCAN+rVV10 single point in our DFT code, with a search for lower electronic states, 9 runs (64 to 78 atoms): 295 to 1,558 s each on 16 vCPUs (AMD EPYC, Intel Xeon).", "r²SCAN+rVV10 relaxation of a molecule in our DFT code, with the learned potential PET-MAD choosing the steps (14 atoms): 46 s on 8 vCPUs (AMD EPYC).", "r²SCAN+rVV10 single point of a molecule in our DFT code, with a search for lower electronic states (14 atoms): 61 s on 8 vCPUs (AMD EPYC).", "search for the step's paths with the learned potential PET-OMat and D3(BJ), 3 runs (78 atoms): 895 to 2,378 s each on 32 vCPUs (AMD EPYC).", "r²SCAN+rVV10 search for saddles and their ends in our DFT code, with the learned potential PET-OMat choosing the steps, 2 runs (78 atoms): 4,519 to 54,042 s each on 32 vCPUs (AMD EPYC, Intel Xeon).", "search for the lowest product with the learned potential PET-OMat and D3(BJ) (78 atoms): 309 s on 16 vCPUs (AMD EPYC).", "r²SCAN+rVV10 search near a path's top in our DFT code, with the learned potential PET-OMat choosing the steps (78 atoms): 4,339 s on 16 vCPUs (Intel Xeon).", "rev-vdW-DF2 single point in our DFT code, with a search for lower electronic states, 4 runs (64 to 78 atoms): 191 to 544 s each on 16 vCPUs (AMD EPYC, Intel Xeon).", "optB88-vdW single point in our DFT code, with a search for lower electronic states, 4 runs (64 to 78 atoms): 125 to 660 s each on 16 vCPUs (AMD EPYC, Intel Xeon).", "RPBE single point in our DFT code, with a search for lower electronic states, 4 runs (64 to 78 atoms): 110 to 540 s each on 16 vCPUs (AMD EPYC, Intel Xeon).", "rev-vdW-DF2 single point of a molecule in our DFT code, with a search for lower electronic states (14 atoms): 72 s on 8 vCPUs (Intel Xeon).", "optB88-vdW single point of a molecule in our DFT code, with a search for lower electronic states (14 atoms): 49 s on 8 vCPUs (Intel Xeon).", "RPBE single point of a molecule in our DFT code, with a search for lower electronic states (14 atoms): 40 s on 8 vCPUs (Intel Xeon).", "rev-vdW-DF2 single points on 3 structures in our DFT code, with a search for lower electronic states (78 atoms): 745 s on 16 vCPUs (AMD EPYC).", "optB88-vdW single points on 3 structures in our DFT code, with a search for lower electronic states (78 atoms): 569 s on 16 vCPUs (AMD EPYC).", "RPBE single points on 3 structures in our DFT code, with a search for lower electronic states (78 atoms): 505 s on 16 vCPUs (AMD EPYC).", "r²SCAN+rVV10 force constants by finite differences in our DFT code, 9 runs (78 atoms): 1,767 to 5,593 s each on 16 vCPUs (AMD EPYC, Intel Xeon).", "r²SCAN+rVV10 force constants by finite differences in our DFT code (14 atoms): 1,168 s on 8 vCPUs (Intel Xeon)."]}